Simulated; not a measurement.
{"formula": "K2CdP2O7", "space_group": "C2/c", "property": "relaxed structure and formation energy", "method": {"name": "r²SCAN", "program": "dft", "known_error": "On oxides and halides in our tests, it missed measured formation enthalpies by 0.07 eV per atom and volumes by 1% on average. Its competing phases and elements may have used one too. Put on one zero, their energies agreed within 0.13 meV per atom in nine of ten, but about one magnetic run in fifty ended in another state."}, "notes": ["A learned potential took the relaxation's first steps, and DFT finished it. No distortion of lower symmetry was looked for, except any that an order of spins or orbitals brings, so the crystal may be unstable against one.", "The hull is built from a list of measured and predicted phases of these elements, in the same method. Most of those were relaxed by a learned potential and then loosely by DFT, which in a few left the potential's cell as it was.", "A label such as O1 counts that element's sites, in the structure's order.", "The formation energy is relative to bcc K, hcp Cd, black P (measured enthalpies usually start from red P or else from white P, which lies higher) and O₂ molecules.", "Our list of phases has no other structure of this formula, so none was compared.", "The gap in r²SCAN is typically 20 to 30% too narrow, by our tests."], "values": {"formation_energy_eV_per_atom": -2.336, "energy_above_hull_meV_per_atom": 0, "cohesive_energy_eV_per_atom": 4.79, "band_gap_eV": 4.76, "gap_is_direct": true, "least_direct_gap_eV": 4.76, "density_g_per_cm3": 3.64, "volume_Å3_per_atom": 13.86, "magnetic_order": "none", "dimensions_of_bonding": 3, "is_polar": false, "nearest_neighbours_Å": {"P–O": 1.51, "Cd–O": 2.28, "K–O": 2.68}, "neighbours": {"K": "11 O at 2.68 to 3.36 Å [2 more O at 3.94 to 4.06 Å]", "Cd": "6 O (2 at 2.28, 2 at 2.29 and 2 at 2.33 Å) [CdO₆ octahedron, angles 86 to 94°]", "P": "4 O at 1.51 to 1.64 Å", "O1": "2 P at 1.64 Å (129° apart) and 2 K at 2.86 Å", "O2, O3 and O4": "1 P at 1.51 to 1.53 Å, 1 Cd at 2.28 to 2.33 Å (P–O–Cd 132 to 157°) and 3 K at 2.68 to 3.28 Å"}, "shortest_distances_of_other_pairs_Å": {"K–P": 3.19, "K–Cd": 3.64, "K–K": 3.69}, "lowest_mixture_of_other_formulas": [{"formula": "K5P3O10", "space_group": "C2/c", "share_of_atoms": 0.375, "formation_energy_eV_per_atom": -2.455, "structure_is_by_analogy": true}, {"formula": "KCd2P3O10", "space_group": "P2_1/m", "share_of_atoms": 0.333, "formation_energy_eV_per_atom": -2.24, "structure_is_from": "OQMD"}, {"formula": "KCdPO4", "space_group": "P-1", "share_of_atoms": 0.292, "formation_energy_eV_per_atom": -2.207, "structure_is_by_analogy": true}], "energy_above_that_mixture_meV_per_atom": -25}, "measured": ["Measured at an unlisted temperature: a = 9.737 Å, b = 5.548 Å, c = 12.766 Å and β = 106.50° (Faggiani and Calvo, Canadian Journal of Chemistry 54, 3319, 1976; COD 1527360). The relaxed volume is 0.6% larger. In the measured cell, the relaxed fractional coordinates put every atom within 0.04 Å of its measured place.", "Measured: volume 13.78 Å³/atom (diffraction)."], "structure": {"cell": {"a": 9.766, "b": 5.56, "c": 12.806, "beta": 106.88}, "sites": [["K", "8f", 0.1497, 0.2073, 0.668], ["Cd", "4c", 0.25, 0.25, 0], ["P", "8f", 0.027, 0.2828, 0.3699], ["O", "4e", 0, 0.1554, 0.25], ["O", "8f", 0.1048, 0.4818, 0.8654], ["O", "8f", 0.1123, 0.0957, 0.4467], ["O", "8f", 0.1241, 0.3219, 0.1215]], "relaxed_in": "r²SCAN", "before_relaxation": {"source": "a measured one from the Crystallography Open Database", "space_group": "C2/c", "cell": {"a": 9.737, "b": 5.548, "c": 12.766, "beta": 106.5}, "sites": [["K", "8f", 0.1495, 0.2081, 0.6691], ["Cd", "4c", 0.25, 0.25, 0], ["P", "8f", 0.0281, 0.2833, 0.3702], ["O", "4e", 0, 0.1558, 0.25], ["O", "8f", 0.106, 0.4818, 0.8659], ["O", "8f", 0.114, 0.0951, 0.4447], ["O", "8f", 0.1224, 0.3209, 0.1207]]}}, "notes_on_the_results": {"notes": ["Through its 6 O, Cd shares corners with 6 P. Through its 4 O, P shares corners with 3 Cd and 1 P (P–O–P 129°). That count leaves out K.", "The relaxed crystal is itself among the listed phases, one from the Materials Project, and the Materials Project or the COD lists a sample in its space group.", "No moments survive from a start with parallel spins.", "The band gap is direct, at Γ."]}, "run_times": {"relaxation_and_ground_state": ["r²SCAN single point (24 atoms, 32 k-points, spin-polarised): 69 s on 4 vCPUs (AMD EPYC 7R43).", "r²SCAN single point (24 atoms, 120 k-points): 7 s on 16 vCPUs (AMD EPYC).", "r²SCAN relaxation (24 atoms, 32 k-points, 5 steps): 3 s on one H100 GPU.", "r²SCAN single point with band energies, 2 runs (24 atoms, 32 k-points): 15 s (bands at 5 k-points) and 35 s (bands at 73 k-points) on 4 vCPUs (Intel Xeon 6975P-C).", "Together these used 9.8 vCPU-minutes and 3 s of an H100."]}}